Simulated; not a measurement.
{"material": "amorphous Al₀.₉Ti₀.₁O₁.₅₅ on 4H-SiC", "family": "amorphous insulators on GaN and silicon carbide", "design": {"channel": "4H-SiC", "host": "Al", "guest": "Ti", "share": 0.1, "nitrogen": 0}, "what": "one periodic stack of amorphous Al₀.₉Ti₀.₁O₁.₅₅ and 4H-SiC(0001), with two interfaces", "formula": "Al40Ti4C120H24O80Si120", "method": "Quenched from the melt with the learned potential PET-MAD, and partly relaxed in r²SCAN with the channel's inner planes held. The barriers use this stack's line-up, HSE06 edges for the channel, and dielectric-dependent PBE0 edges for the vibrating glass. The channel is two mirrored halves, whose backs are capped with hydrogen and face each other across a gap.", "check_against_measurements": {"summary": "Barriers for holes were compared with 18 photoemission values from three groups, mostly of simple oxides on GaN. A change of insulator within one group's values was 0.63 eV off, against 1.03 eV for predicting no change, but among the metal oxides alone it was hardly better than predicting no change. Barriers for electrons failed the same check (1.6 eV off, no better than no change), and oxynitrides, the interface's own dipole and the other properties are unchecked.", "properties": {"barrier for holes": {"bar": "missed, with an error in a change of 0.63 eV, where 0.5 was allowed and predicting no change gives 1.03", "least_change_taken_as_resolved": "0.65 eV"}}, "failed": {"barrier for electrons": "an error in a change of 1.63 eV, against a bar of 0.50 and 1.60 for predicting no change"}}, "known_limit": "Against 12 measured cases on GaN and SiC, ten of this method's conduction edges were within about 0.8 eV, as often high as low. MgO's was about 3 eV too low, and that of an oxide of Al and Ti 1.5 eV too high. So a change in the barrier for electrons between insulators was no better than predicting none.", "caveats": ["By our own rule, a cell is partly crystallised if its cations' strongest Bragg peak is over half a perfect crystal's. Glassy ones have 0.15 to 0.4 of it, and some lie between.", "The hybrid's gaps of these glasses can miss those of real films by about 2 eV either way. Silica's is 9.9 eV against a measured 8.9 (Afanas'ev and Stesmans, 2000), and MgO's barriers on GaN are 2.3 eV for holes and 0.1 for electrons, against a measured 1.2 and 2.8 (Supardan and colleagues, 2019)."], "why_null": "On GaN, this method put the conduction edge about 3 eV too low for MgO, and 1.5 eV too high for an oxide of Al and Ti, so it gives no barrier for electrons for insulators like those.", "against_photoemission": "This very pair wasn't compared. In the check's Al₂O₃ on 4H-SiC, the insulator's conduction edge over the channel's valence edge is 0.82 eV below one group's measured value, and the barrier for holes is 0.71 eV above one group's measured value. This design may miss by another amount.", "quench_ps": 13.8, "partly_crystallised": false, "strongest_bragg_peak_of_the_cations": 0.176, "barriers_ev": {"electrons": null, "holes": 3.095}, "r2scan_gap_at_one_k_point_ev": 1.444, "largest_force_left_ev_angstrom": 0.094, "structure_from_learned_potential": {"lattice_angstrom": [[9.228, 5.328, 0.0], [-9.228, 5.328, 0.0], [0.0, 0.0, 44.674]], "sites_fractional": [["Si", 0.0068, 0.4993, 0.6118], ["Si", 0.1614, 0.8281, 0.6146], ["Si", 0.9987, 0.0012, 0.6126], ["Si", 0.164, 0.3288, 0.6156], ["Si", 0.3353, 0.671, 0.6165], ["Si", 0.334, 0.1694, 0.6157], ["Si", 0.5064, 0.5033, 0.6156], ["Si", 0.6652, 0.8336, 0.6132], ["Si", 0.5001, 0.005, 0.6154], ["Si", 0.6764, 0.338, 0.6134], ["Si", 0.8361, 0.6706, 0.6095], ["Si", 0.8351, 0.1678, 0.6126], ["C", 0.1703, 0.6675, 0.5994], ["C", 0.3307, 0.9997, 0.6013], ["C", 0.1677, 0.1668, 0.5998], ["C", 0.3347, 0.5004, 0.6027], ["C", 0.4996, 0.8364, 0.6007], ["C", 0.5048, 0.3352, 0.6012], ["C", 0.6661, 0.6675, 0.5983], ["C", 0.8324, 0.0008, 0.5988], ["C", 0.6683, 0.1685, 0.5998], ["C", 0.8395, 0.5033, 0.5984], ["C", 0.0021, 0.8374, 0.5984], ["C", 0.0019, 0.3321, 0.5985], ["Si", 0.1679, 0.667, 0.5573], ["Si", 0.3326, 0.9998, 0.5582], ["Si", 0.167, 0.1667, 0.5575], ["Si", 0.3335, 0.5002, 0.5586], ["Si", 0.4993, 0.8337, 0.5579], ["Si", 0.5007, 0.3336, 0.558], ["Si", 0.6656, 0.6664, 0.5567], ["Si", 0.833, 0.0002, 0.5569], ["Si", 0.6665, 0.1667, 0.5573], ["Si", 0.8342, 0.5001, 0.5564], ["Si", 0.001, 0.8347, 0.5566], ["Si", 0.0007, 0.3329, 0.5568], ["C", 0.1667, 0.5, 0.5431], ["C", 0.3333, 0.8333, 0.5431], ["C", 0.1667, 1.0, 0.5431], ["C", 0.3333, 0.3333, 0.5431], ["C", 0.5, 0.6667, 0.5431], ["C", 0.5, 0.1667, 0.5431], ["C", 0.6667, 0.5, 0.5431], ["C", 0.8333, 0.8333, 0.5431], ["C", 0.6667, 1.0, 0.5431], ["C", 0.8333, 0.3333, 0.5431], ["C", 0.0, 0.6667, 0.5431], ["C", 0.0, 0.1667, 0.5431], ["Si", 0.1667, 0.5, 0.5007], ["Si", 0.3333, 0.8333, 0.5007], ["Si", 0.1667, 1.0, 0.5007], ["Si", 0.3333, 0.3333, 0.5007], ["Si", 0.5, 0.6667, 0.5007], ["Si", 0.5, 0.1667, 0.5007], ["Si", 0.6667, 0.5, 0.5007], ["Si", 0.8333, 0.8333, 0.5007], ["Si", 0.6667, 1.0, 0.5007], ["Si", 0.8333, 0.3333, 0.5007], ["Si", 0.0, 0.6667, 0.5007], ["Si", 0.0, 0.1667, 0.5007], ["C", 0.1667, 0.6667, 0.4866], ["C", 0.3333, 0.0, 0.4866], ["C", 0.1667, 0.1667, 0.4866], ["C", 0.3333, 0.5, 0.4866], ["C", 0.5, 0.8333, 0.4866], ["C", 0.5, 0.3333, 0.4866], ["C", 0.6667, 0.6667, 0.4866], ["C", 0.8333, 0.0, 0.4866], ["C", 0.6667, 0.1667, 0.4866], ["C", 0.8333, 0.5, 0.4866], ["C", 0.0, 0.8333, 0.4866], ["C", 0.0, 0.3333, 0.4866], ["Si", 0.1667, 0.6667, 0.4443], ["Si", 0.3333, 0.0, 0.4443], ["Si", 0.1667, 0.1667, 0.4443], ["Si", 0.3333, 0.5, 0.4443], ["Si", 0.5, 0.8333, 0.4443], ["Si", 0.5, 0.3333, 0.4443], ["Si", 0.6667, 0.6667, 0.4443], ["Si", 0.8333, 0.0, 0.4443], ["Si", 0.6667, 0.1667, 0.4443], ["Si", 0.8333, 0.5, 0.4443], ["Si", 0.0, 0.8333, 0.4443], ["Si", 0.0, 0.3333, 0.4443], ["C", 1.0, 0.5, 0.4304], ["C", 0.1667, 0.8333, 0.4304], ["C", 0.0, 0.0, 0.4304], ["C", 0.1667, 0.3333, 0.4304], ["C", 0.3333, 0.6667, 0.4304], ["C", 0.3333, 0.1667, 0.4304], ["C", 0.5, 0.5, 0.4304], ["C", 0.6667, 0.8333, 0.4304], ["C", 0.5, 1.0, 0.4304], ["C", 0.6667, 0.3333, 0.4304], ["C", 0.8333, 0.6667, 0.4304], ["C", 0.8333, 0.1667, 0.4304], ["Si", 1.0, 0.5, 0.388], ["Si", 0.1667, 0.8333, 0.388], ["Si", 0.0, 0.0, 0.388], ["Si", 0.1667, 0.3333, 0.388], ["Si", 0.3333, 0.6667, 0.388], ["Si", 0.3333, 0.1667, 0.388], ["Si", 0.5, 0.5, 0.388], ["Si", 0.6667, 0.8333, 0.388], ["Si", 0.5, 1.0, 0.388], ["Si", 0.6667, 0.3333, 0.388], ["Si", 0.8333, 0.6667, 0.388], ["Si", 0.8333, 0.1667, 0.388], ["C", 0.1667, 0.6667, 0.3739], ["C", 0.3333, 0.0, 0.3739], ["C", 0.1667, 0.1667, 0.3739], ["C", 0.3333, 0.5, 0.3739], ["C", 0.5, 0.8333, 0.3739], ["C", 0.5, 0.3333, 0.3739], ["C", 0.6667, 0.6667, 0.3739], ["C", 0.8333, 0.0, 0.3739], ["C", 0.6667, 0.1667, 0.3739], ["C", 0.8333, 0.5, 0.3739], ["C", 0.0, 0.8333, 0.3739], ["C", 0.0, 0.3333, 0.3739], ["H", 0.1667, 0.6667, 0.3499], ["H", 0.3333, 0.0, 0.3499], ["H", 0.1667, 0.1667, 0.3499], ["H", 0.3333, 0.5, 0.3499], ["H", 0.5, 0.8333, 0.3499], ["H", 0.5, 0.3333, 0.3499], ["H", 0.6667, 0.6667, 0.3499], ["H", 0.8333, 0.0, 0.3499], ["H", 0.6667, 0.1667, 0.3499], ["H", 0.8333, 0.5, 0.3499], ["H", 0.0, 0.8333, 0.3499], ["H", 0.0, 0.3333, 0.3499], ["Si", 0.9965, 0.5022, 0.0011], ["Si", 0.1642, 0.8351, 0.0013], ["Si", 0.0021, 0.0075, 0.9996], ["Si", 0.1592, 0.3311, 0.9981], ["Si", 0.3315, 0.6696, 0.9997], ["Si", 0.3396, 0.1727, 0.998], ["Si", 0.5014, 0.506, 1.0], ["Si", 0.6658, 0.8396, 0.001], ["Si", 0.5019, 0.0041, 0.9993], ["Si", 0.6694, 0.3445, 0.0007], ["Si", 0.8334, 0.6767, 0.0004], ["Si", 0.8295, 0.1704, 0.0009], ["C", 0.1645, 0.6687, 0.0146], ["C", 0.3329, 0.0023, 0.0129], ["C", 0.1702, 0.1704, 0.0129], ["C", 0.33, 0.5004, 0.0124], ["C", 0.4982, 0.8361, 0.0143], ["C", 0.5009, 0.3386, 0.014], ["C", 0.6672, 0.6722, 0.0149], ["C", 0.8348, 0.0056, 0.0141], ["C", 0.6655, 0.1735, 0.0142], ["C", 0.8344, 0.509, 0.0143], ["C", 0.0002, 0.8395, 0.0142], ["C", 0.9972, 0.3363, 0.0143], ["Si", 0.1666, 0.6669, 0.0566], ["Si", 0.3334, 0.0005, 0.0558], ["Si", 0.1677, 0.1676, 0.0556], ["Si", 0.3325, 0.4997, 0.0555], ["Si", 0.4994, 0.8336, 0.0563], ["Si", 0.4997, 0.3339, 0.0562], ["Si", 0.6667, 0.6674, 0.0567], ["Si", 0.8339, 0.001, 0.0564], ["Si", 0.6663, 0.1678, 0.0563], ["Si", 0.8334, 0.5016, 0.0566], ["Si", 0.9999, 0.8345, 0.0566], ["Si", 0.9998, 0.3338, 0.0564], ["C", 0.1667, 0.5, 0.0703], ["C", 0.3333, 0.8333, 0.0703], ["C", 0.1667, 1.0, 0.0703], ["C", 0.3333, 0.3333, 0.0703], ["C", 0.5, 0.6667, 0.0703], ["C", 0.5, 0.1667, 0.0703], ["C", 0.6667, 0.5, 0.0703], ["C", 0.8333, 0.8333, 0.0703], ["C", 0.6667, 1.0, 0.0703], ["C", 0.8333, 0.3333, 0.0703], ["C", 0.0, 0.6667, 0.0703], ["C", 0.0, 0.1667, 0.0703], ["Si", 0.1667, 0.5, 0.1127], ["Si", 0.3333, 0.8333, 0.1127], ["Si", 0.1667, 1.0, 0.1127], ["Si", 0.3333, 0.3333, 0.1127], ["Si", 0.5, 0.6667, 0.1127], ["Si", 0.5, 0.1667, 0.1127], ["Si", 0.6667, 0.5, 0.1127], ["Si", 0.8333, 0.8333, 0.1127], ["Si", 0.6667, 1.0, 0.1127], ["Si", 0.8333, 0.3333, 0.1127], ["Si", 0.0, 0.6667, 0.1127], ["Si", 0.0, 0.1667, 0.1127], ["C", 0.1667, 0.6667, 0.1268], ["C", 0.3333, 0.0, 0.1268], ["C", 0.1667, 0.1667, 0.1268], ["C", 0.3333, 0.5, 0.1268], ["C", 0.5, 0.8333, 0.1268], ["C", 0.5, 0.3333, 0.1268], ["C", 0.6667, 0.6667, 0.1268], ["C", 0.8333, 0.0, 0.1268], ["C", 0.6667, 0.1667, 0.1268], ["C", 0.8333, 0.5, 0.1268], ["C", 0.0, 0.8333, 0.1268], ["C", 0.0, 0.3333, 0.1268], ["Si", 0.1667, 0.6667, 0.1691], ["Si", 0.3333, 0.0, 0.1691], ["Si", 0.1667, 0.1667, 0.1691], ["Si", 0.3333, 0.5, 0.1691], ["Si", 0.5, 0.8333, 0.1691], ["Si", 0.5, 0.3333, 0.1691], ["Si", 0.6667, 0.6667, 0.1691], ["Si", 0.8333, 0.0, 0.1691], ["Si", 0.6667, 0.1667, 0.1691], ["Si", 0.8333, 0.5, 0.1691], ["Si", 0.0, 0.8333, 0.1691], ["Si", 0.0, 0.3333, 0.1691], ["C", 1.0, 0.5, 0.1831], ["C", 0.1667, 0.8333, 0.1831], ["C", 0.0, 0.0, 0.1831], ["C", 0.1667, 0.3333, 0.1831], ["C", 0.3333, 0.6667, 0.1831], ["C", 0.3333, 0.1667, 0.1831], ["C", 0.5, 0.5, 0.1831], ["C", 0.6667, 0.8333, 0.1831], ["C", 0.5, 1.0, 0.1831], ["C", 0.6667, 0.3333, 0.1831], ["C", 0.8333, 0.6667, 0.1831], ["C", 0.8333, 0.1667, 0.1831], ["Si", 1.0, 0.5, 0.2254], ["Si", 0.1667, 0.8333, 0.2254], ["Si", 0.0, 0.0, 0.2254], ["Si", 0.1667, 0.3333, 0.2254], ["Si", 0.3333, 0.6667, 0.2254], ["Si", 0.3333, 0.1667, 0.2254], ["Si", 0.5, 0.5, 0.2254], ["Si", 0.6667, 0.8333, 0.2254], ["Si", 0.5, 1.0, 0.2254], ["Si", 0.6667, 0.3333, 0.2254], ["Si", 0.8333, 0.6667, 0.2254], ["Si", 0.8333, 0.1667, 0.2254], ["C", 0.1667, 0.6667, 0.2396], ["C", 0.3333, 0.0, 0.2396], ["C", 0.1667, 0.1667, 0.2396], ["C", 0.3333, 0.5, 0.2396], ["C", 0.5, 0.8333, 0.2396], ["C", 0.5, 0.3333, 0.2396], ["C", 0.6667, 0.6667, 0.2396], ["C", 0.8333, 0.0, 0.2396], ["C", 0.6667, 0.1667, 0.2396], ["C", 0.8333, 0.5, 0.2396], ["C", 0.0, 0.8333, 0.2396], ["C", 0.0, 0.3333, 0.2396], ["H", 0.1667, 0.6667, 0.2635], ["H", 0.3333, 0.0, 0.2635], ["H", 0.1667, 0.1667, 0.2635], ["H", 0.3333, 0.5, 0.2635], ["H", 0.5, 0.8333, 0.2635], ["H", 0.5, 0.3333, 0.2635], ["H", 0.6667, 0.6667, 0.2635], ["H", 0.8333, 0.0, 0.2635], ["H", 0.6667, 0.1667, 0.2635], ["H", 0.8333, 0.5, 0.2635], ["H", 0.0, 0.8333, 0.2635], ["H", 0.0, 0.3333, 0.2635], ["Al", 0.6613, 0.6865, 0.9484], ["Al", 0.5539, 0.5301, 0.8895], ["O", 0.3136, 0.9236, 0.8743], ["O", 0.7488, 0.6806, 0.6943], ["O", 0.2721, 0.148, 0.8817], ["O", 0.032, 0.7382, 0.8547], ["O", 0.6473, 0.2215, 0.9219], ["Ti", 0.2871, 0.4714, 0.7304], ["O", 0.5171, 0.012, 0.9636], ["O", 0.7812, 0.3029, 0.7565], ["Al", 0.1095, 0.2053, 0.7763], ["Al", 0.2887, 0.2999, 0.8986], ["O", 0.7783, 0.5272, 0.7483], ["O", 0.5418, 0.655, 0.8149], ["O", 0.836, 0.9512, 0.698], ["O", 0.2835, 0.9172, 0.7609], ["O", 0.3653, 0.4732, 0.8791], ["O", 0.3087, 0.67, 0.9636], ["O", 0.72, 0.3632, 0.6501], ["Al", 0.0042, 0.7033, 0.8158], ["O", 0.1927, 0.7324, 0.8102], ["Al", 0.3866, 0.5682, 0.7908], ["O", 0.4748, 0.3721, 0.9135], ["O", 0.0435, 0.864, 0.7921], ["O", 0.994, 0.0366, 0.7608], ["O", 0.1804, 0.6929, 0.9102], ["Al", 0.0128, 0.6896, 0.8926], ["O", 0.2818, 0.0006, 0.8261], ["O", 0.2643, 0.1841, 0.7847], ["Al", 0.2896, 0.5485, 0.8555], ["Al", 0.3632, 0.7133, 0.6917], ["O", 0.8374, 0.6796, 0.6463], ["O", 0.0143, 0.4877, 0.649], ["O", 0.1393, 0.2998, 0.6514], ["O", 0.707, 0.92, 0.8573], ["O", 0.6491, 0.542, 0.8588], ["Al", 0.5238, 0.2713, 0.9388], ["O", 0.5324, 0.9015, 0.9104], ["O", 0.8202, 0.1652, 0.9642], ["O", 0.9915, 0.5105, 0.9638], ["Al", 0.1541, 0.6579, 0.9485], ["O", 0.2434, 0.4855, 0.8177], ["O", 0.0096, 0.2183, 0.8067], ["O", 0.1296, 0.7944, 0.6501], ["O", 0.7184, 0.0146, 0.7427], ["Al", 0.2235, 0.0014, 0.7898], ["O", 0.6717, 0.8265, 0.6495], ["O", 0.4218, 0.4643, 0.7669], ["Al", 0.8615, 0.3379, 0.6718], ["O", 0.3512, 0.3679, 0.7049], ["O", 0.3502, 0.666, 0.7641], ["O", 0.0404, 0.8597, 0.9068], ["Al", 0.6574, 0.3437, 0.7282], ["O", 0.3305, 0.6831, 0.6529], ["O", 0.2202, 0.7591, 0.7018], ["Ti", 0.6603, 0.8608, 0.7204], ["O", 0.1231, 0.3034, 0.9629], ["Al", 0.4505, 0.3214, 0.7755], ["Al", 0.9947, 0.1645, 0.673], ["Al", 0.7775, 0.4328, 0.7815], ["O", 0.4697, 0.8797, 0.8102], ["O", 0.9041, 0.5333, 0.6912], ["Al", 0.6513, 0.5641, 0.8215], ["O", 0.8728, 0.5492, 0.9116], ["O", 0.611, 0.4196, 0.6981], ["O", 0.8477, 0.1812, 0.6498], ["Al", 0.8199, 0.8267, 0.6658], ["O", 0.5346, 0.5142, 0.652], ["O", 0.9311, 0.2577, 0.7004], ["Al", 0.0864, 0.6458, 0.6741], ["Ti", 0.0235, 0.3839, 0.8236], ["O", 0.5091, 0.8953, 0.7031], ["O", 0.6426, 0.7036, 0.9091], ["O", 0.8356, 0.7071, 0.9622], ["O", 0.1379, 0.3454, 0.753], ["O", 0.8204, 0.6743, 0.8052], ["Al", 0.518, 0.5168, 0.691], ["Al", 0.3267, 0.862, 0.8377], ["O", 0.5039, 0.2468, 0.7491], ["Al", 0.5037, 0.0528, 0.6889], ["Al", 0.8746, 0.8576, 0.7835], ["Al", 0.0002, 0.3097, 0.8854], ["O", 0.9277, 0.4844, 0.8079], ["O", 0.5255, 0.5262, 0.9639], ["Al", 0.9843, 0.9872, 0.7234], ["O", 0.0268, 0.8427, 0.7227], ["O", 0.1053, 0.2476, 0.9048], ["Al", 0.2914, 0.1913, 0.6887], ["O", 0.9732, 0.9919, 0.6498], ["O", 0.5058, 0.0259, 0.6512], ["Al", 0.7508, 0.5254, 0.6714], ["O", 0.9353, 0.3298, 0.9189], ["O", 0.3746, 0.7339, 0.8608], ["O", 0.1365, 0.8121, 0.9635], ["O", 0.3694, 0.1841, 0.9619], ["Al", 0.2189, 0.8961, 0.722], ["O", 0.777, 0.7898, 0.7483], ["O", 0.7874, 0.9324, 0.8058], ["Al", 0.6531, 0.0615, 0.9357], ["Al", 0.6112, 0.8448, 0.8229], ["Al", 0.3577, 0.8161, 0.8952], ["Al", 0.0086, 0.8561, 0.945], ["Al", 0.6828, 0.8877, 0.8963], ["O", 0.0223, 0.0167, 0.8489], ["Al", 0.8906, 0.0571, 0.8364], ["O", 0.9014, 0.2219, 0.8526], ["O", 0.0053, 0.003, 0.9623], ["O", 0.683, 0.3735, 0.9638], ["Al", 0.326, 0.798, 0.7811], ["Ti", 0.1613, 0.9834, 0.8643], ["O", 0.2144, 0.534, 0.7038], ["Al", 0.8406, 0.6851, 0.7278], ["O", 0.664, 0.8355, 0.9647], ["O", 0.1077, 0.1229, 0.6997], ["O", 0.1009, 0.4671, 0.8629], ["O", 0.3337, 0.1834, 0.6517], ["Al", 0.798, 0.1945, 0.7293], ["O", 0.3427, 0.0592, 0.703], ["O", 0.608, 0.4031, 0.8002], ["O", 0.8059, 0.0413, 0.9172], ["Al", 0.8241, 0.3953, 0.9332], ["O", 0.6697, 0.2074, 0.7036], ["O", 0.4912, 0.6541, 0.709], ["Al", 0.9729, 0.1954, 0.938]]}, "structure_after_r2scan": {"lattice_angstrom": [[9.228, 5.328, 0.0], [-9.228, 5.328, 0.0], [0.0, 0.0, 44.674]], "sites_fractional": [["Si", 0.0024, 0.4963, 0.613], ["Si", 0.1615, 0.8268, 0.6143], ["Si", 0.9981, 0.9985, 0.6117], ["Si", 0.1635, 0.3269, 0.6152], ["Si", 0.3346, 0.6669, 0.6162], ["Si", 0.3333, 0.1664, 0.6152], ["Si", 0.5067, 0.4999, 0.6153], ["Si", 0.6635, 0.8313, 0.6124], ["Si", 0.4992, 0.0015, 0.6147], ["Si", 0.6738, 0.3342, 0.6127], ["Si", 0.8353, 0.6691, 0.6091], ["Si", 0.8338, 0.163, 0.6112], ["C", 0.168, 0.6635, 0.6], ["C", 0.3304, 0.9976, 0.601], ["C", 0.1673, 0.1649, 0.5996], ["C", 0.3351, 0.4978, 0.6027], ["C", 0.4979, 0.8335, 0.6003], ["C", 0.5035, 0.3322, 0.6008], ["C", 0.6652, 0.665, 0.5981], ["C", 0.8316, 0.9975, 0.598], ["C", 0.6675, 0.1659, 0.5994], ["C", 0.8374, 0.5011, 0.5986], ["C", 0.0019, 0.8349, 0.5981], ["C", 0.0008, 0.3315, 0.5989], ["Si", 0.1672, 0.666, 0.5576], ["Si", 0.3323, 0.9993, 0.558], ["Si", 0.1669, 0.1663, 0.5574], ["Si", 0.3337, 0.4996, 0.5585], ["Si", 0.499, 0.8332, 0.5577], ["Si", 0.5005, 0.3331, 0.5578], ["Si", 0.6654, 0.666, 0.5565], ["Si", 0.8328, 0.9995, 0.5564], ["Si", 0.6663, 0.1664, 0.557], ["Si", 0.8342, 0.4999, 0.5565], ["Si", 0.0011, 0.8344, 0.5564], ["Si", 0.0007, 0.3334, 0.5569], ["C", 0.1667, 0.5, 0.5431], ["C", 0.3333, 0.8333, 0.5431], ["C", 0.1667, 1.0, 0.5431], ["C", 0.3333, 0.3333, 0.5431], ["C", 0.5, 0.6667, 0.5431], ["C", 0.5, 0.1667, 0.5431], ["C", 0.6667, 0.5, 0.5431], ["C", 0.8333, 0.8333, 0.5431], ["C", 0.6667, 1.0, 0.5431], ["C", 0.8333, 0.3333, 0.5431], ["C", 0.0, 0.6667, 0.5431], ["C", 0.0, 0.1667, 0.5431], ["Si", 0.1667, 0.5, 0.5007], ["Si", 0.3333, 0.8333, 0.5007], ["Si", 0.1667, 1.0, 0.5007], ["Si", 0.3333, 0.3333, 0.5007], ["Si", 0.5, 0.6667, 0.5007], ["Si", 0.5, 0.1667, 0.5007], ["Si", 0.6667, 0.5, 0.5007], ["Si", 0.8333, 0.8333, 0.5007], ["Si", 0.6667, 1.0, 0.5007], ["Si", 0.8333, 0.3333, 0.5007], ["Si", 0.0, 0.6667, 0.5007], ["Si", 0.0, 0.1667, 0.5007], ["C", 0.1667, 0.6667, 0.4866], ["C", 0.3333, 0.0, 0.4866], ["C", 0.1667, 0.1667, 0.4866], ["C", 0.3333, 0.5, 0.4866], ["C", 0.5, 0.8333, 0.4866], ["C", 0.5, 0.3333, 0.4866], ["C", 0.6667, 0.6667, 0.4866], ["C", 0.8333, 0.0, 0.4866], ["C", 0.6667, 0.1667, 0.4866], ["C", 0.8333, 0.5, 0.4866], ["C", 0.0, 0.8333, 0.4866], ["C", 0.0, 0.3333, 0.4866], ["Si", 0.1667, 0.6667, 0.4443], ["Si", 0.3333, 0.0, 0.4443], ["Si", 0.1667, 0.1667, 0.4443], ["Si", 0.3333, 0.5, 0.4443], ["Si", 0.5, 0.8333, 0.4443], ["Si", 0.5, 0.3333, 0.4443], ["Si", 0.6667, 0.6667, 0.4443], ["Si", 0.8333, 0.0, 0.4443], ["Si", 0.6667, 0.1667, 0.4443], ["Si", 0.8333, 0.5, 0.4443], ["Si", 0.0, 0.8333, 0.4443], ["Si", 0.0, 0.3333, 0.4443], ["C", 1.0, 0.5, 0.4304], ["C", 0.1667, 0.8333, 0.4304], ["C", 0.0, 0.0, 0.4304], ["C", 0.1667, 0.3333, 0.4304], ["C", 0.3333, 0.6667, 0.4304], ["C", 0.3333, 0.1667, 0.4304], ["C", 0.5, 0.5, 0.4304], ["C", 0.6667, 0.8333, 0.4304], ["C", 0.5, 1.0, 0.4304], ["C", 0.6667, 0.3333, 0.4304], ["C", 0.8333, 0.6667, 0.4304], ["C", 0.8333, 0.1667, 0.4304], ["Si", 1.0, 0.5, 0.388], ["Si", 0.1667, 0.8333, 0.388], ["Si", 0.0, 0.0, 0.388], ["Si", 0.1667, 0.3333, 0.388], ["Si", 0.3333, 0.6667, 0.388], ["Si", 0.3333, 0.1667, 0.388], ["Si", 0.5, 0.5, 0.388], ["Si", 0.6667, 0.8333, 0.388], ["Si", 0.5, 1.0, 0.388], ["Si", 0.6667, 0.3333, 0.388], ["Si", 0.8333, 0.6667, 0.388], ["Si", 0.8333, 0.1667, 0.388], ["C", 0.1667, 0.6667, 0.3739], ["C", 0.3333, 0.0, 0.3739], ["C", 0.1667, 0.1667, 0.3739], ["C", 0.3333, 0.5, 0.3739], ["C", 0.5, 0.8333, 0.3739], ["C", 0.5, 0.3333, 0.3739], ["C", 0.6667, 0.6667, 0.3739], ["C", 0.8333, 0.0, 0.3739], ["C", 0.6667, 0.1667, 0.3739], ["C", 0.8333, 0.5, 0.3739], ["C", 0.0, 0.8333, 0.3739], ["C", 0.0, 0.3333, 0.3739], ["H", 0.1667, 0.6667, 0.3499], ["H", 0.3333, 0.0, 0.3499], ["H", 0.1667, 0.1667, 0.3499], ["H", 0.3333, 0.5, 0.3499], ["H", 0.5, 0.8333, 0.3499], ["H", 0.5, 0.3333, 0.3499], ["H", 0.6667, 0.6667, 0.3499], ["H", 0.8333, 0.0, 0.3499], ["H", 0.6667, 0.1667, 0.3499], ["H", 0.8333, 0.5, 0.3499], ["H", 0.0, 0.8333, 0.3499], ["H", 0.0, 0.3333, 0.3499], ["Si", 0.9954, 0.4973, 0.0012], ["Si", 0.164, 0.8317, 0.0014], ["Si", 0.0016, 0.0046, 0.9996], ["Si", 0.1597, 0.3283, 0.9984], ["Si", 0.3318, 0.6665, 0.9998], ["Si", 0.3389, 0.1684, 0.998], ["Si", 0.5, 0.5016, 0.9999], ["Si", 0.6648, 0.8355, 0.0008], ["Si", 0.5011, 1.0, 0.9992], ["Si", 0.6687, 0.3393, 0.0007], ["Si", 0.8325, 0.6724, 0.0006], ["Si", 0.8288, 0.1652, 0.001], ["C", 0.1639, 0.6653, 0.0145], ["C", 0.3325, 0.9988, 0.0129], ["C", 0.17, 0.1673, 0.013], ["C", 0.3299, 0.4976, 0.0126], ["C", 0.4982, 0.8332, 0.0142], ["C", 0.5005, 0.3352, 0.0138], ["C", 0.6663, 0.6687, 0.0147], ["C", 0.834, 0.0012, 0.0142], ["C", 0.665, 0.1694, 0.0142], ["C", 0.8336, 0.5052, 0.0141], ["C", 0.9998, 0.8366, 0.014], ["C", 0.9964, 0.3322, 0.0143], ["Si", 0.1663, 0.6663, 0.0566], ["Si", 0.3333, 0.9998, 0.0558], ["Si", 0.1678, 0.1668, 0.0557], ["Si", 0.3324, 0.4991, 0.0556], ["Si", 0.4995, 0.8331, 0.0563], ["Si", 0.4996, 0.3333, 0.0561], ["Si", 0.6666, 0.6669, 0.0566], ["Si", 0.8337, 0.0002, 0.0564], ["Si", 0.6662, 0.1671, 0.0563], ["Si", 0.8331, 0.501, 0.0566], ["Si", 0.9998, 0.8341, 0.0565], ["Si", 0.9994, 0.3331, 0.0564], ["C", 0.1667, 0.5, 0.0703], ["C", 0.3333, 0.8333, 0.0703], ["C", 0.1667, 1.0, 0.0703], ["C", 0.3333, 0.3333, 0.0703], ["C", 0.5, 0.6667, 0.0703], ["C", 0.5, 0.1667, 0.0703], ["C", 0.6667, 0.5, 0.0703], ["C", 0.8333, 0.8333, 0.0703], ["C", 0.6667, 1.0, 0.0703], ["C", 0.8333, 0.3333, 0.0703], ["C", 0.0, 0.6667, 0.0703], ["C", 0.0, 0.1667, 0.0703], ["Si", 0.1667, 0.5, 0.1127], ["Si", 0.3333, 0.8333, 0.1127], ["Si", 0.1667, 1.0, 0.1127], ["Si", 0.3333, 0.3333, 0.1127], ["Si", 0.5, 0.6667, 0.1127], ["Si", 0.5, 0.1667, 0.1127], ["Si", 0.6667, 0.5, 0.1127], ["Si", 0.8333, 0.8333, 0.1127], ["Si", 0.6667, 1.0, 0.1127], ["Si", 0.8333, 0.3333, 0.1127], ["Si", 0.0, 0.6667, 0.1127], ["Si", 0.0, 0.1667, 0.1127], ["C", 0.1667, 0.6667, 0.1268], ["C", 0.3333, 0.0, 0.1268], ["C", 0.1667, 0.1667, 0.1268], ["C", 0.3333, 0.5, 0.1268], ["C", 0.5, 0.8333, 0.1268], ["C", 0.5, 0.3333, 0.1268], ["C", 0.6667, 0.6667, 0.1268], ["C", 0.8333, 0.0, 0.1268], ["C", 0.6667, 0.1667, 0.1268], ["C", 0.8333, 0.5, 0.1268], ["C", 0.0, 0.8333, 0.1268], ["C", 0.0, 0.3333, 0.1268], ["Si", 0.1667, 0.6667, 0.1691], ["Si", 0.3333, 0.0, 0.1691], ["Si", 0.1667, 0.1667, 0.1691], ["Si", 0.3333, 0.5, 0.1691], ["Si", 0.5, 0.8333, 0.1691], ["Si", 0.5, 0.3333, 0.1691], ["Si", 0.6667, 0.6667, 0.1691], ["Si", 0.8333, 0.0, 0.1691], ["Si", 0.6667, 0.1667, 0.1691], ["Si", 0.8333, 0.5, 0.1691], ["Si", 0.0, 0.8333, 0.1691], ["Si", 0.0, 0.3333, 0.1691], ["C", 1.0, 0.5, 0.1831], ["C", 0.1667, 0.8333, 0.1831], ["C", 0.0, 0.0, 0.1831], ["C", 0.1667, 0.3333, 0.1831], ["C", 0.3333, 0.6667, 0.1831], ["C", 0.3333, 0.1667, 0.1831], ["C", 0.5, 0.5, 0.1831], ["C", 0.6667, 0.8333, 0.1831], ["C", 0.5, 1.0, 0.1831], ["C", 0.6667, 0.3333, 0.1831], ["C", 0.8333, 0.6667, 0.1831], ["C", 0.8333, 0.1667, 0.1831], ["Si", 1.0, 0.5, 0.2254], ["Si", 0.1667, 0.8333, 0.2254], ["Si", 0.0, 0.0, 0.2254], ["Si", 0.1667, 0.3333, 0.2254], ["Si", 0.3333, 0.6667, 0.2254], ["Si", 0.3333, 0.1667, 0.2254], ["Si", 0.5, 0.5, 0.2254], ["Si", 0.6667, 0.8333, 0.2254], ["Si", 0.5, 1.0, 0.2254], ["Si", 0.6667, 0.3333, 0.2254], ["Si", 0.8333, 0.6667, 0.2254], ["Si", 0.8333, 0.1667, 0.2254], ["C", 0.1667, 0.6667, 0.2396], ["C", 0.3333, 0.0, 0.2396], ["C", 0.1667, 0.1667, 0.2396], ["C", 0.3333, 0.5, 0.2396], ["C", 0.5, 0.8333, 0.2396], ["C", 0.5, 0.3333, 0.2396], ["C", 0.6667, 0.6667, 0.2396], ["C", 0.8333, 0.0, 0.2396], ["C", 0.6667, 0.1667, 0.2396], ["C", 0.8333, 0.5, 0.2396], ["C", 0.0, 0.8333, 0.2396], ["C", 0.0, 0.3333, 0.2396], ["H", 0.1667, 0.6667, 0.2635], ["H", 0.3333, 0.0, 0.2635], ["H", 0.1667, 0.1667, 0.2635], ["H", 0.3333, 0.5, 0.2635], ["H", 0.5, 0.8333, 0.2635], ["H", 0.5, 0.3333, 0.2635], ["H", 0.6667, 0.6667, 0.2635], ["H", 0.8333, 0.0, 0.2635], ["H", 0.6667, 0.1667, 0.2635], ["H", 0.8333, 0.5, 0.2635], ["H", 0.0, 0.8333, 0.2635], ["H", 0.0, 0.3333, 0.2635], ["Al", 0.6588, 0.6785, 0.9489], ["Al", 0.5539, 0.5105, 0.8905], ["O", 0.3169, 0.9079, 0.8743], ["O", 0.7297, 0.6799, 0.6937], ["O", 0.2711, 0.1339, 0.8806], ["O", 0.0376, 0.7207, 0.8566], ["O", 0.6485, 0.2043, 0.9217], ["Ti", 0.2796, 0.4526, 0.7313], ["O", 0.5156, 0.0053, 0.9633], ["O", 0.7713, 0.2871, 0.7538], ["Al", 0.1123, 0.1875, 0.7758], ["Al", 0.2888, 0.2804, 0.9005], ["O", 0.7729, 0.5124, 0.7488], ["O", 0.5512, 0.6283, 0.8129], ["O", 0.839, 0.9468, 0.6966], ["O", 0.2671, 0.8849, 0.7612], ["O", 0.364, 0.4537, 0.8811], ["O", 0.3106, 0.6661, 0.9638], ["O", 0.7157, 0.3568, 0.6499], ["Al", 0.0068, 0.7022, 0.8182], ["O", 0.1739, 0.7023, 0.8093], ["Al", 0.3858, 0.5395, 0.7917], ["O", 0.4764, 0.3514, 0.914], ["O", 0.0145, 0.8439, 0.7929], ["O", 0.99, 0.0295, 0.7569], ["O", 0.1757, 0.6785, 0.9111], ["Al", 0.0085, 0.67, 0.8942], ["O", 0.2594, 0.9616, 0.8259], ["O", 0.2562, 0.1499, 0.7823], ["Al", 0.2796, 0.5187, 0.8571], ["Al", 0.3532, 0.6954, 0.6914], ["O", 0.8355, 0.6785, 0.646], ["O", 0.9962, 0.4828, 0.6513], ["O", 0.1375, 0.2987, 0.6508], ["O", 0.6984, 0.8859, 0.857], ["O", 0.6433, 0.5194, 0.8591], ["Al", 0.5244, 0.2509, 0.9393], ["O", 0.5295, 0.8821, 0.9104], ["O", 0.819, 0.152, 0.9643], ["O", 0.9911, 0.502, 0.9637], ["Al", 0.1538, 0.6508, 0.9496], ["O", 0.2468, 0.4589, 0.8191], ["O", 0.0166, 0.1717, 0.8086], ["O", 0.1304, 0.7967, 0.6498], ["O", 0.7141, 0.9958, 0.7403], ["Al", 0.2046, 0.9679, 0.7897], ["O", 0.6685, 0.8243, 0.6485], ["O", 0.4091, 0.4307, 0.7668], ["Al", 0.8372, 0.3031, 0.6705], ["O", 0.3513, 0.3566, 0.7047], ["O", 0.3413, 0.6342, 0.765], ["O", 0.0399, 0.844, 0.9076], ["Al", 0.6566, 0.333, 0.7285], ["O", 0.3314, 0.6725, 0.6525], ["O", 0.2113, 0.7411, 0.7014], ["Ti", 0.6586, 0.8386, 0.7183], ["O", 0.1253, 0.2995, 0.9632], ["Al", 0.4428, 0.2895, 0.7738], ["Al", 0.9975, 0.159, 0.6718], ["Al", 0.7817, 0.4181, 0.7827], ["O", 0.4551, 0.842, 0.8107], ["O", 0.8993, 0.5723, 0.6937], ["Al", 0.6506, 0.5229, 0.8216], ["O", 0.8644, 0.5285, 0.9115], ["O", 0.6143, 0.4159, 0.6986], ["O", 0.8425, 0.1662, 0.6484], ["Al", 0.8153, 0.8236, 0.6646], ["O", 0.5421, 0.506, 0.6519], ["O", 0.9271, 0.246, 0.6991], ["Al", 0.0698, 0.6487, 0.6741], ["Ti", 0.0204, 0.3363, 0.8245], ["O", 0.5034, 0.8784, 0.702], ["O", 0.643, 0.6874, 0.9093], ["O", 0.8347, 0.7021, 0.9622], ["O", 0.1285, 0.3265, 0.7539], ["O", 0.8285, 0.5807, 0.8078], ["Al", 0.5159, 0.5087, 0.6915], ["Al", 0.3123, 0.8296, 0.8384], ["O", 0.4929, 0.2238, 0.7451], ["Al", 0.501, 0.0367, 0.6882], ["Al", 0.8725, 0.87, 0.7775], ["Al", 0.9919, 0.2742, 0.8865], ["O", 0.912, 0.3893, 0.8057], ["O", 0.5223, 0.5197, 0.9639], ["Al", 0.9883, 0.9787, 0.7199], ["O", 0.027, 0.835, 0.7221], ["O", 0.1027, 0.2199, 0.9066], ["Al", 0.2963, 0.1816, 0.6884], ["O", 0.9713, 0.9879, 0.6488], ["O", 0.5069, 0.0214, 0.6504], ["Al", 0.7382, 0.5203, 0.6695], ["O", 0.9361, 0.3116, 0.9195], ["O", 0.3575, 0.7045, 0.8616], ["O", 0.1352, 0.8061, 0.9636], ["O", 0.3669, 0.1737, 0.9619], ["Al", 0.216, 0.8807, 0.7218], ["O", 0.7703, 0.7703, 0.7464], ["O", 0.7789, 0.9078, 0.8051], ["Al", 0.653, 0.0442, 0.9361], ["Al", 0.6035, 0.8128, 0.8227], ["Al", 0.3537, 0.7963, 0.8958], ["Al", 0.007, 0.8497, 0.9455], ["Al", 0.6793, 0.8685, 0.8963], ["O", 0.0087, 0.9723, 0.8509], ["Al", 0.8856, 0.0209, 0.8372], ["O", 0.8977, 0.1806, 0.8539], ["O", 0.0037, 0.0003, 0.9618], ["O", 0.6823, 0.3596, 0.9636], ["Al", 0.312, 0.7642, 0.7813], ["Ti", 0.1584, 0.9608, 0.8667], ["O", 0.2101, 0.5166, 0.7047], ["Al", 0.8399, 0.6606, 0.7239], ["O", 0.6621, 0.8294, 0.9643], ["O", 0.112, 0.1168, 0.6977], ["O", 0.0925, 0.4297, 0.8639], ["O", 0.3355, 0.1798, 0.6512], ["Al", 0.7948, 0.1784, 0.7283], ["O", 0.3387, 0.0408, 0.7017], ["O", 0.5919, 0.363, 0.7993], ["O", 0.8035, 0.0241, 0.9167], ["Al", 0.8237, 0.3768, 0.9332], ["O", 0.6721, 0.1979, 0.7005], ["O", 0.4819, 0.64, 0.7097], ["Al", 0.9754, 0.178, 0.9398]]}, "definitions": "The barrier for holes is the channel's valence edge less the insulator's, and that for electrons is the insulator's conduction edge less the channel's. By our own rule, the glass's valence edge passes over one filled level for every 20 anions, which in oxides usually puts it 0.2 to 0.7 eV under the highest, and with nitrogen can put it further. Its conduction edge passes over up to as many empty levels that are spread over fewer than ten atoms.", "run_times": ["r²SCAN and HSE06 on the channel's crystal (8 atoms): 8 s on 16 vCPUs (Intel Xeon).", "melt, quench and vibrations of the glass with PET-MAD, 6 runs (125 atoms): 1,057 to 2,979 s each on 4 vCPUs (AMD EPYC, Intel Xeon).", "r²SCAN relaxation of the glass in the DFT code, 6 runs (125 atoms): 115 to 722 s each on 16 vCPUs (AMD EPYC, Intel Xeon).", "levels of the glass in the DFT code, once with HSE06 and twice with dielectric-dependent PBE0, 6 runs (125 atoms): 191 to 329 s each on 16 vCPUs (AMD EPYC).", "melt and quench of the insulator on the channel with PET-MAD, 10 runs (292 atoms): 1,363 to 2,437 s each on 16 vCPUs (AMD EPYC).", "r²SCAN relaxation of the stack in the DFT code, 10 runs (388 atoms): 156 to 417 s each on 16 vCPUs (AMD EPYC, Intel Xeon)."]}